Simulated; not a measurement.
{"formula": "C14H19NO2", "space_group": "P2_1", "property": "refractive index and optical absorption", "method": {"name": "r²SCAN+rVV10 by independent particles, moved to HSE06's gap, without excitons, local fields, phonons or spin–orbit coupling", "program": "dft", "known_error": "In our tests on three crystals of molecules or rare-gas atoms the refractive index was 6 to 9% too high, partly because their relaxed cells are denser than the measured ones."}, "notes": ["Local fields, which are strong in a molecule or a molecular ion, would lower the index most along its bonds, and can halve the birefringence, though they hardly changed a carbonate's.", "The onsets rest on HSE06's gap, which is too narrow in such crystals, and leave out excitons, which lower a real edge and so take back much of that error, or reverse it. In our two tests, that gap lay 0.3 and 0.4 eV above the measured edge of absorption.", "Coordinates of k are in the reciprocal axes of the conventional cell.", "The remaining notes are on the crystal's structure and ground state.", "In a crystal of molecules, the gap in r²SCAN+rVV10 was typically 35 to 45% narrower than by G₀W₀ in our tests."], "values": {"refractive_index_at_long_wavelengths": 1.68, "electronic_permittivity": 2.81, "refractive_index_at_589_nm": 1.7, "refractive_index_at_589_nm_by_polarisation": {"along b": 1.64, "at 5° from a": 1.64, "nearly perpendicular to the ab plane": 1.82}, "birefringence_at_long_wavelengths": 0.159, "birefringence_at_589_nm": 0.184, "abbe_number": 36, "onset_of_direct_absorption_at_1_per_μm_eV": 4.35, "onset_above_band_gap_eV": 0.01, "onset_of_direct_absorption_at_10_per_μm_eV": 5.21, "direct_absorption_at_589_nm_per_μm": 0, "efficiency_of_an_ideal_solar_cell_0.5_μm_thick_by_direct_absorption_percent": 0.0}, "structure": {"cell": {"a": 6.187, "b": 11.095, "c": 8.376, "beta": 89.7}, "sites": [["C", "2a", 0.0443, 0, 0.1249], ["C", "2a", 0.0461, 0.8476, 0.3561], ["C", "2a", 0.027, 0.3091, 0.3037], ["C", "2a", 0.0614, 0.9304, 0.6369], ["C", "2a", 0.0894, 0.4283, 0.7538], ["C", "2a", 0.1243, 0.5199, 0.3681], ["C", "2a", 0.1835, 0.9089, 0.4819], ["C", "2a", 0.1739, 0.2511, 0.4244], ["C", "2a", 0.226, 0.3288, 0.8379], ["C", "2a", 0.2327, 0.5146, 0.6658], ["C", "2a", 0.2461, 0.5504, 0.5125], ["C", "2a", 0.2825, 0.2412, 0.7024], ["C", "2a", 0.4224, 0.3694, 0.9318], ["C", "2a", 0.4637, 0.764, 0.9873], ["H", "2a", 0.0599, 0.5534, 0.9527], ["H", "2a", 0.1087, 0.7482, 0.7185], ["H", "2a", 0.1184, 0.3189, 0.1929], ["H", "2a", 0.1354, 0.9382, 0.0486], ["H", "2a", 0.1574, 0.0606, 0.1843], ["H", "2a", 0.1518, 0.7934, 0.2785], ["H", "2a", 0.1129, 0.2834, 0.9197], ["H", "2a", 0.1719, 0.9649, 0.7277], ["H", "2a", 0.2485, 0.993, 0.4333], ["H", "2a", 0.2793, 0.1471, 0.7407], ["H", "2a", 0.3222, 0.8516, 0.5102], ["H", "2a", 0.3478, 0.5598, 0.7436], ["H", "2a", 0.326, 0.7957, 0.9177], ["H", "2a", 0.3717, 0.6162, 0.4871], ["H", "2a", 0.3738, 0.4366, 0.021], ["H", "2a", 0.4026, 0.6988, 0.0743], ["H", "2a", 0.443, 0.2591, 0.6526], ["H", "2a", 0.4287, 0.2174, 0.0962], ["H", "2a", 0.4647, 0.9144, 0.1497], ["O", "2a", 0.1798, 0.5677, 0.242], ["O", "2a", 0.3367, 0.1943, 0.3835], ["N", "2a", 0.1204, 0.2655, 0.5795]], "relaxed_in": "r²SCAN+rVV10", "starting_structure": "a measured one from the Crystallography Open Database"}, "ground_state": {"method": "r²SCAN+rVV10", "program": "dft", "energy_above_hull_meV_per_atom": 138, "magnetic_order": "none"}, "notes_on_the_results": {"notes": ["Every transition is moved up by 1.08 eV, which makes the least direct gap 4.35 eV, as in HSE06. That is also its band gap, to within 0.02 eV.", "The transition across r²SCAN+rVV10's least direct gap, at a point near k = (0.06, 0, −0.24), is weak: its Kane energy 2|p|²/m is 0.05 eV, as a mean over polarisations. The first transition at that point whose mean Kane energy is 1 eV or more lies 0.92 eV higher.", "The polarisations' onsets lie close together: their spread, from where one reaches 1 per μm to where all do, is 0.04 eV.", "Up to 11 eV, the mean ε₂, smoothed by 0.1 eV, has 6 peaks, of which the lowest in energy and the most prominent are 0.52 at 4.5 eV, 4.2 at 5.4 eV, 1.8 at 6.6 eV and 0.74 at 7.4 eV.", "The remaining notes are on the crystal's structure and ground state.", "Its volume ends 8% smaller than in the measured structure from which it began. The calculation leaves out thermal and zero-point expansion."]}, "run_times": {"this_property": ["HSE06 single point with band energies (72 atoms, 12 k-points, bands at 7 k-points): 72 s on 16 vCPUs (Intel Xeon).", "r²SCAN+rVV10 single point with independent-particle optics (72 atoms, 36 k-points, 18-point k-mesh for the optics, 246 bands, k·p interpolation between the k-points): 82 s on 16 vCPUs (Intel Xeon).", "r²SCAN+rVV10 single point with independent-particle optics (72 atoms, 36 k-points, 1 k-point for the optics, 95 empty bands): 49 s on 16 vCPUs (Intel Xeon).", "Together these used 54 vCPU-minutes."]}}